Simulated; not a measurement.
{"formula": "CaRuO3", "space_group": "R-3", "property": "orbital make-up of the electronic states", "method": {"name": "r²SCAN, with Löwdin's projections of the states", "program": "our DFT code", "known_error": "In our tests on 61 crystals, our DFT code and VASP agreed within 0.05 eV on a centre and 1 point on a share nine times in ten, but another choice of orbitals often changes a share by 10 to 60% of itself, and typically moves a centre by 0.1 eV, or by 0.3 for an early metal's d and 0.7 for a metal's p."}, "notes": ["Our DFT code projects the states on free atoms' orbitals, made orthogonal by Löwdin's method, and our own script averages over energy, so counts and shares are approximate.", "A shell's centre is the mean energy of the middle 80% of its filled states, over all its element's atoms, and its marks are the means around their 10% and 90% points. Its count includes its share of the bonds, so a formally empty shell has one too.", "What a shell has below the lowest energy that is counted, as in the 2s bands of N, O and F, is left out, so its count can be short.", "Energies are from the valence-band top, and states are counted down to −12 eV. A shell may have gaps between its marks, so its centre is a mean and needn't be a level. Weight in a distant band can pull a mark far out, and the centre too.", "The shares of the highest filled and the lowest empty state are means over any states that are degenerate with them. Those within 0.3 eV can differ, since a flatter band nearby can outweigh that state.", "The rest of the states lies in shells that aren't named, such as most elements' outer s, or in no orbital, as between the atoms. Most metals' empty p shells aren't projected on, so their neighbours' counts and shares take in part of that weight.", "The empty d shell of Ca is projected on for the shares, and not for the counts.", "The d shell of Ca is wide enough to take in part of the neighbours' states, so its weight in the filled states can be too high.", "The remaining notes are on the crystal's structure and ground state.", "r²SCAN can choose the wrong magnetic order, or give one to a crystal that really has none."], "caution": "The crystal's structure or ground state is in some doubt; see the notes after the results.", "structure": {"cell": {"a": 5.417, "c": 14.753}, "sites": [["Ca", "6c", 0, 0, 0.1364], ["Ru", "6c", 0, 0, 0.3383], ["O", "18f", 0.013, 0.3907, 0.9262]], "relaxed_in": "r²SCAN", "starting_structure": "a calculated one from the Open Quantum Materials Database"}, "values": {"filled_shells": {"Ru 4d": {"electrons_per_atom": 5.9, "centre_eV": -3.78, "lower_mark_eV": -6.8, "upper_mark_eV": -0.5}, "O 2p": {"electrons_per_atom": 5.0, "centre_eV": -4.43, "lower_mark_eV": -6.6, "upper_mark_eV": -2.2}}, "shares_within_0.3_eV_of_the_valence_band_top_percent": {"Ru 4d": 66, "O 2p": 28, "Ca 3d": 3, "the rest": 3}, "shares_within_0.3_eV_of_the_conduction_band_bottom_percent": {"Ru 4d": 69, "O 2p": 26, "Ca 3d": 2, "the rest": 3}, "shares_of_the_highest_filled_state_percent": {"Ru 4d": 64, "O 2p": 29, "Ca 3d": 1, "the rest": 6}, "shares_of_the_lowest_empty_state_percent": {"Ru 4d": 72, "O 2p": 23, "Ca 3d": 3, "the rest": 2}}, "ground_state": {"method": "r²SCAN", "program": "our DFT code", "energy_above_hull_meV_per_atom": 89, "magnetic_order": "antiferromagnetic", "kind_of_order_is_decided_in_this_method": false}, "notes_on_the_results": {"notes": ["The remaining notes are on the crystal's structure and ground state.", "The crystal lies 89 meV per atom above another structure of this formula, a measured one (COD 1533864) in space group Pnma.", "The magnetic order is undecided, since the states that were compared may fill their orbitals differently.", "Without a U, the gap in r²SCAN of a compound with moments on an open d shell can be several times too narrow.", "The ground state leaves out spin–orbit coupling, which is strong on Ru, and can change or remove the moments, and with them the order and any gap."]}, "run_times": {"this_property": ["Our DFT code, r²SCAN single point with density of states, 2 runs (10 atoms, 7×7×7 k-mesh, 13×13×13 k-mesh for the density of states, spin-polarised): 58 to 59 s each on 16 vCPUs (AMD EPYC).", "Of these, the runs added for the analysis of the shells (methods run: r²SCAN) used 16 vCPU-minutes.", "Of these, the runs added for the analysis of the band edges (methods run: r²SCAN) used 15 vCPU-minutes.", "A calculation may also rest on runs that weren't added for it."]}}